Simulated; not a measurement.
{"formula": "CsGdZnTeSe2", "space_group": "Cmcm", "property": "effective masses", "method": {"name": "r²SCAN+rVV10 without spin–orbit coupling or phonons, as the bare bands' conductivity masses, averaged over each edge's carriers at 300 K", "program": "The DFT code and BoltzTraP2 26.3.1"}, "notes": ["A carrier's mass is the harmonic mean over directions.", "The distance to the next band is the least at one k-point, among the states within 0.1 eV of the edge.", "Spin–orbit coupling on its heavy atoms can change the masses markedly.", "The moments are held in their order, which a real crystal may have lost at 300 K. Another order, even of nearly the same energy, can halve or double a heavy mass.", "Values are capped at 50 mₑ. A heavier mass is only rough, and the interpolation's noise can make it far too light.", "The remaining notes are on the crystal's structure and ground state.", "The gap in r²SCAN+rVV10 is typically 20 to 30% too narrow, by our tests.", "With spin–orbit coupling a gap in r²SCAN+rVV10 is usually too narrow, so it needn't be nearer the real one than the gap without.", "r²SCAN+rVV10 can choose the wrong magnetic order, or give one to a crystal that really has none."], "caution": "Some of these results are doubtful; see the notes after them.", "structure": {"cell": {"a": 4.238, "b": 16.511, "c": 11.43}, "sites": [["Cs", "4c", 0, 0.238, 0.25], ["Gd", "4a", 0, 0, 0], ["Zn", "4c", 0, 0.5303, 0.25], ["Te", "4c", 0, 0.9279, 0.25], ["Se", "8f", 0, 0.3905, 0.5697]], "relaxed_in": "r²SCAN+rVV10", "starting_structure": "a calculated one from the Open Quantum Materials Database"}, "values": {"electron_mass_mₑ": 24, "electron_masses_by_direction_mₑ": {"along c": 12, "along a": 26, "along b": "over 50"}, "electron_density_of_states_mass_mₑ": 20, "effective_density_of_conduction_states_at_300_K_per_cm3": 2.3e+21, "distance_to_the_next_conduction_band_of_its_spin_eV": 0.0, "hole_mass_mₑ": 0.53, "hole_masses_by_direction_mₑ": {"along a": 0.22, "along c": 1.1, "along b": 4.5}, "hole_density_of_states_mass_mₑ": 0.9, "effective_density_of_valence_states_at_300_K_per_cm3": 2.1e+19, "distance_to_the_next_valence_band_of_its_spin_eV": 0.07}, "ground_state": {"method": "r²SCAN+rVV10", "program": "dft", "energy_above_hull_meV_per_atom": 18, "magnetic_order": "antiferromagnetic"}, "notes_on_the_results": {"notes": ["Electrons: 12.0 mₑ along c, 26.1 along a and 220 along b, with a harmonic mean of 23.8. Their density-of-states mass, with all bands and valleys, is 20.1 mₑ. Two bands of one spin meet at the edge, to within 5 meV.", "The conduction bottom is probably gadolinium's empty 4f level, as it chiefly was in 161 of the 162 similar crystals with such heavy electrons whose edges we analysed. The electrons' masses then depend strongly on where that level falls, and in one repeat a second code's was nearly three times as heavy.", "The magnetic cell is twice as large as the crystal's primitive cell. That folds the bands, so the next band can be the same one, brought from another wavevector.", "The remaining notes are on the crystal's structure and ground state.", "The ground state's band edges weren't searched for again with spin–orbit coupling, so its gap with that may be too wide."], "on_the_method": {"known_error": "We have no test on magnets or on bands as narrow as its electrons', whose masses depend strongly on the functional, and whose real carriers often hop as small polarons."}}, "run_times": {"this_property": ["r²SCAN+rVV10 single point with band energies, 8 runs (24 atoms, 72 k-points, spin-polarised): from 30 s (bands at 24 k-points) to 4.0 min (bands at 160 k-points) on 16 vCPUs, summing to 15 min.", "BoltzTraP2, band interpolation and Boltzmann transport (24 atoms, 42 bands, 669 irreducible k-points): 20 s on 4 vCPUs (AMD EPYC).", "Together these used 4.1 vCPU-hours."]}}